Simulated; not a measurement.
{"formula": "LuAuGe", "space_group": "P6_3mc", "property": "band gap", "method": {"name": "HSE06, without phonons or spin–orbit coupling, but for the values that name the coupling", "program": "dft", "known_error": "In our tests HSE06 closed several narrow gaps, of up to 0.3 eV, and an optical one of 0.75 eV. A zero can also be false where the real crystal has a lower symmetry."}, "structure": {"cell": {"a": 4.394, "c": 7.151}, "sites": [["Lu", "2a", 0, 0, 0], ["Au", "2b", "1/3", "2/3", 0.2015], ["Ge", "2b", "1/3", "2/3", 0.7957]], "relaxed_in": "r²SCAN", "starting_structure": "a measured one from the Crystallography Open Database"}, "values": {"band_gap_eV": 0.0, "band_gap_with_spin_orbit_eV": 0.0}, "ground_state": {"method": "r²SCAN", "program": "dft", "energy_above_hull_meV_per_atom": 0, "band_gap_eV": 0.0, "band_gap_with_spin_orbit_eV": 0.0, "magnetic_order": "none"}, "notes_on_the_results": {"notes": ["The valence and conduction bands overlap, by at least 0.67 eV.", "When HSE06 is made self-consistent with spin–orbit coupling, any gap is still under 0.05 eV."]}, "run_times": {"this_property": ["HSE06 single point with band energies (6 atoms, 144 k-points, bands at 4 k-points): 52 s on 16 vCPUs (AMD EPYC).", "HSE06+SOC single point with band energies (6 atoms, 144 k-points, bands at 1 k-point): 4.0 min on 16 vCPUs (AMD EPYC).", "Together these used 78 vCPU-minutes."]}}